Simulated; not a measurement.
{"formula": "CaSc2O4", "space_group": "Fd-3m", "property": "point defect", "of": {"defect": "Li on Ca's site"}, "method": {"name": "HSE06 supercell at one k-point, with the atoms held where r²SCAN left them after a search in PBEsol, and corrected for its size", "program": "VASP 6.6.1, with our DFT code for the band gap and the permittivities, and pydefect 0.10.1 for the correction", "known_error": "Only two deep acceptors' levels were checked, which were 0.06 and 0.13 eV deeper than measured; it binds localised holes less deeply than our study in r²SCAN, by up to 2 eV in the widest gaps."}, "notes": ["Charges from +1 to −1 were calculated, in a supercell of 84 atoms whose images lie 11.1 Å apart. There, at one mean-value k-point, away from Γ, VASP relaxed ten defect structures with PBEsol, and then, with r²SCAN, the best at each charge that the defect held. A relaxation stops, often at its first step in the second functional, once it is predicted to gain under 4 meV more in the first or 8 meV in the second, and that gain is counted. One that runs out of steps may have up to 50 meV left. The size correction (after Kumagai and Oba) uses a static permittivity of 16.3.", "This Li has no valence electron left to give once the defect's charge is −1, so at +1 the further holes are on the host's atoms. Only the nearest neighbours are listed, so longer bonds may be left out.", "The remaining notes are on the crystal's structure and ground state.", "The gap in r²SCAN is typically 20 to 30% too narrow, by our tests."], "caution": "Some of these results are doubtful; see the notes after them.", "values": {"host_band_gap_eV": 5.57, "stable_charges": [1, 0, -1], "transition_levels": [{"charges": "+1/0", "above_valence_band_eV": 0.6, "below_conduction_band_eV": 4.97}, {"charges": "0/-1", "above_valence_band_eV": 0.77, "below_conduction_band_eV": 4.8}]}, "structure": {"origin_choice": 2, "cell": {"a": 9.068}, "sites": [["Ca", "8a", 0.125, 0.125, 0.125], ["Sc", "16d", 0.5, 0.5, 0.5], ["O", "32e", 0.2662, 0.2662, 0.2662]], "relaxed_in": "r²SCAN", "starting_structure": "a calculated one from the Open Quantum Materials Database"}, "ground_state": {"method": "r²SCAN", "program": "our DFT code", "energy_above_hull_meV_per_atom": 25, "magnetic_order": "none"}, "notes_on_the_results": {"notes": ["VASP then ran HSE06 on three of the defect's structures and on the perfect cell, with the atoms held. Those are the states that were stable in r²SCAN or might become so, and the hybrid hasn't tested any other charge. The valence-band top is the perfect cell's highest level, moved by r²SCAN's step from its k-point to the true top, and the gap of 5.6 eV is HSE06's by our DFT code.", "As the Fermi level rises through the gap, the defect's charge goes from +1 to 0, then −1. (+1/0) lies 0.60 eV above the valence-band top and 4.97 eV below the conduction-band bottom. (0/−1) lies 0.77 eV above the valence-band top and 4.80 eV below the conduction-band bottom.", "Counting from the valence-band top, the study from r²SCAN's energies, in the same gap, has (+1/0) unsettled at 0.01 eV; (0/−1) at 1.05 eV. That study's energy at a charge of 0 isn't plain r²SCAN's, whose self-interaction tends to spread a carrier. The trapped hole's energy is taken from its orbital, as calculated in the same structure without that carrier.", "At a charge of −1, it has 4 O at 2.15 to 2.18 Å, where Ca had 4 O at 2.22 Å. At a charge of 0, with one unpaired electron and 76% of the atoms' spin on one O, it has 3 O at 2.03 Å, where Ca had 4 O at 2.22 Å (of which 1 O is now 2.67 Å away), and lies 0.4 Å off the site. At a charge of +1, it has 3 O at 2.01 to 2.05 Å, where Ca had 4 O at 2.22 Å (of which 1 O is now 3.36 Å away), and lies 0.5 Å off the site, and one O atom has moved 1.0 Å away from the defect's site, and two O have formed a bond of 1.53 Å.", "At a charge of +1, HSE06 leaves a force of 0.8 eV/Å, net of any in the perfect cell, on an atom, so that state might gain up to some tenths of an eV by relaxing. With self-interaction taken out, the study in r²SCAN traps a hole 1.05 eV from the valence-band top, at a charge of 0. Methods can differ by half an eV or more on such a carrier, even on one structure.", "The charge 0 is stable by only 0.09 eV, which is within this method's error, so it may not be stable at all. In the study in r²SCAN, the last hole at a charge of +1 is bound hardly more deeply, if at all, than one that traps itself in the perfect crystal, which gains 0.47 eV with its self-interaction avoided. So it may belong or pass to the host, and that charge may not be stable. HSE06 often makes so wide a gap too narrow, by a few tenths of an eV or, in the widest, by over 2 eV, so levels may lie further from one edge or both than is given, and one just inside the true gap may be missed.", "The remaining notes are on the crystal's structure and ground state.", "The crystal lies 25 meV per atom above another structure of this formula, a measured one (COD 1528585) in space group Pnma."]}, "run_times": {"this_property": ["Our DFT code, r²SCAN single point (14 atoms, 4×4×4 k-mesh): 6 s on 4 vCPUs (Intel Xeon).", "Our DFT code, HSE06 single point with band energies (14 atoms, 3×3×3 k-mesh, bands at 1 k-point): 11 s on 16 vCPUs (Intel Xeon).", "Our DFT code, r²SCAN single point with band energies (14 atoms, 5×5×5 k-mesh, bands at 4 k-points): 6 s on 4 vCPUs (Intel Xeon).", "Our DFT code, r²SCAN DFPT Γ-point phonons, permittivity and Born charges with their ground state (14 atoms, 4×4×4 k-mesh, further k-points of its own for the field's response): 21 s on 16 vCPUs (AMD EPYC).", "pydefect, finite-size charge corrections, 14 runs: 2 to 3 s each on 4 vCPUs, summing to 30 s.", "Its runs, timed or not, include those on the perfect crystal, and the semilocal search for the defect's structures."]}}